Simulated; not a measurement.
{"formula": "CrRhSbO6", "space_group": "P4_2nm", "property": "electric field gradients and quadrupole couplings", "method": {"name": "r²SCAN+U (U = 1 eV on Cr)", "program": "dft", "known_error": "In our tests on 74 crystals, none a known magnet or with a U, 83 quadrupole couplings lay typically 10% from the measured ones, but small ones can be far off, and in four salts with nearly degenerate d orbitals Fe's Mössbauer splittings were mostly 1.6 to 3 times too large."}, "notes": ["The gradients are for atoms at rest. Vzz is the tensor's principal value of largest size. A coupling is the size of eQVzz/h, for the isotope's tabulated quadrupole moment Q (Stone, IAEA, INDC(NDS)-0833, 2021). A site's number counts its element's sites in the structure's order.", "Spin–orbit coupling is left out, which can move the gradients at and beside Sb. In our tests it moved some heavy elements' by next to nothing, and Bi's in Bi₂Se₃ by over half.", "The gradients are those of the magnetic state, whose order, uneven filling of the orbitals or slight distortion can give a site a gradient or an asymmetry that the structure's symmetry forbids. Where it makes a site's atoms differ, the largest is given. An NQR line leaves out the hyperfine field of that order, which would split it.", "The remaining notes are on the crystal's structure and ground state.", "The magnetic orders were compared without spin–orbit coupling, which is strong on Rh, and can change which is lowest.", "r²SCAN+U can choose the wrong magnetic order, or give one to a crystal that really has none."], "caution": "The crystal's structure or ground state is in some doubt; see the notes after the results.", "values": {"sites": {"Cr": {"Vzz_1e21_V_per_m2": 1.36, "asymmetry": 0.54, "isotope": "53Cr", "quadrupole_coupling_size_MHz": 4.93, "highest_NQR_line_MHz": 2.58}, "Rh": {"Vzz_1e21_V_per_m2": -10.9, "asymmetry": 0.23}, "Sb": {"Vzz_1e21_V_per_m2": 6.09, "asymmetry": 0.38, "Vzz_axis": "at right angles to c", "isotope": "121Sb", "quadrupole_coupling_size_MHz": 79.9, "highest_NQR_line_MHz": 23.3}, "O1": {"Vzz_1e21_V_per_m2": -10.2, "asymmetry": 0.71, "isotope": "17O", "quadrupole_coupling_size_MHz": 6.33, "highest_NQR_line_MHz": 1.76}, "O2": {"Vzz_1e21_V_per_m2": -11.8, "asymmetry": 0.32, "isotope": "17O", "quadrupole_coupling_size_MHz": 7.28, "highest_NQR_line_MHz": 2.14}, "O3": {"Vzz_1e21_V_per_m2": -9.5, "asymmetry": 0.74, "isotope": "17O", "quadrupole_coupling_size_MHz": 5.88, "highest_NQR_line_MHz": 1.62}}}, "structure": {"cell": {"a": 4.557, "c": 9.227}, "sites": [["Cr", "2a", 0, 0, 0], ["Rh", "2a", 0, 0, 0.3339], ["Sb", "2a", 0, 0, 0.6668], ["O", "4c", 0.1927, 0.1927, 0.1641], ["O", "4c", 0.1962, 0.1962, 0.5011], ["O", "4c", 0.1945, 0.1945, 0.8354]], "relaxed_in": "r²SCAN+U (U = 1 eV on Cr)", "starting_structure": "a calculated one from the Alexandria database"}, "ground_state": {"method": "r²SCAN+U", "program": "dft", "energy_above_hull_meV_per_atom": 24, "magnetic_order": "ferrimagnetic"}, "notes_on_the_results": {"notes": ["By Löwdin's projections, Sb's p orbital along the axis of Vzz holds 0.57 electrons, and the two across it 0.58 each on average. These counts move charge from anions to cations, so they compare only between sites with like neighbours, and to about 0.03 electron. In our tests an imbalance of under 0.2 electron followed the gradient poorly.", "The remaining notes are on the crystal's structure and ground state.", "The electrons with a U may settle in several states, and this is the lowest that a search found in this cell.", "The crystal has moments on Rh, which has no U, and in our tests on such compounds so narrow a gap in r²SCAN+U was typically a seventh of HSE06's."]}, "run_times": {"this_property": ["r²SCAN+U single point with electric field gradients (18 atoms, 196 k-points, spin-polarised): 30 s on 4 vCPUs (AMD EPYC).", "r²SCAN+U single point (18 atoms, 196 k-points, spin-polarised): 81 s on 4 vCPUs (AMD EPYC).", "Together these used 7.4 vCPU-minutes."]}}